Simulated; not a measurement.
{"series": "A molecule breaks one of a surface atom's bonds (the etchant: MeOH; the proton's relay: none; the atom's end groups: Br; the atom's bonds to the solid: 3; the kind of bond: an end group's)", "what_changes": "the surface and its site", "about": "These values are gathered from the members' own records, and the series may have further members that aren't given here. A pair of members is compared in the methods that have both. The methods disagree on it if two put it in opposite orders, each by more than any stated margin, and it's otherwise too close to tell if one is within that margin. Signs are counted likewise. A percentage is null where the mean size is within the margin. Agreement between methods doesn't show that they're right.", "quantities": [{"quantity": "the barrier from the lowest earlier minimum on the surface to the saddle, in eV", "methods_and_checks": ["Plane-wave PAW DFT on slabs in VASP 6.6.1, with no zero-point terms. A learned potential proposed the structures, r²SCAN+rVV10 converged them, and any other method is a single point on those. Where 17 saddles from the same search were set against experiments, mostly for small molecules on silicon and metals, r²SCAN+rVV10's energy from the gas was off by 0.38 eV on average (70% of their mean size), and too low in 16. Against seven measured activation energies of eliminations from silanes, halodisilanes and germanes in the gas, r²SCAN+rVV10 with zero-point terms was off by 0.18 eV on average (8%), and missed our mark on the changes between like reactions (0.28 eV off, or about 100% of their mean size). On those molecules ωB97M-V (7%) and CCSD(T) (5%) met our marks. The highest step of one atom's removal didn't predict the measured activation energies of eight whole etches of Si and SiO₂, and missed our mark. Three of those, all by halogens or their atoms, had a stage for which no path to a stable product was found, and the other five were off by 0.8 eV on average (about 80%). These checks, and any counts of repeated searches, are from calculations in our DFT code, another code. The quickest 26 of 28 steps that were searched afresh in both codes had the same sort of outcome, though in one a search found only a part of the path. Their r²SCAN+rVV10 barriers and other energies differed by a mean 0.018 eV (under 2%), and by at most 0.05 eV but for two reaction energies (0.13 and 0.28 eV), whose searches probably found different products. The other 2 weren't compared. RPBE has no dispersion term, so can put a state that dispersion binds, as it does a large adsorbed molecule, far too high. The methods' agreement is therefore also counted without it. A value “on a cluster” is a hybrid's on the slab, corrected to the named method on a cluster that is cut from it, and so isn't independent of that hybrid's."], "members": [{"member": "Ge(100)-(2×1), with one Br on each dimer atom; site 1; (*Ge)₂(*GeBr)GeBr; bond to Br", "note": "Its own record lists a doubt. Its saddle is very loose, or another motion's.", "r²SCAN+rVV10": 1.0, "CCSD(T) on a cluster": 1.09, "HSE06-D3(BJ)": 1.11, "rev-vdW-DF2": 0.98, "RPBE": 1.54, "ωB97M-V on a cluster": 1.11}, {"member": "Si(100)-(2×1), with one Br on each dimer atom; site 1; (*Si)₂(*SiBr)SiBr; bond to Br", "r²SCAN+rVV10": 0.89, "CCSD(T) on a cluster": 0.89, "HSE06-D3(BJ)": 0.94, "rev-vdW-DF2": 0.84, "RPBE": 1.73, "ωB97M-V on a cluster": 0.91}, {"member": "Si(111), with one Br on each top Si atom; site 1; (*Si)₃SiBr; bond to Br", "r²SCAN+rVV10": 2.61, "CCSD(T) on a cluster": 2.61, "HSE06-D3(BJ)": 2.6, "rev-vdW-DF2": 2.42, "RPBE": 3.38, "ωB97M-V on a cluster": 2.55}], "agreement": {"margin": 0.03, "all methods but CCSD(T) on a cluster and RPBE and ωB97M-V on a cluster": {"on_each_member's_sign": {"agree": 3, "disagree": 0}, "on_each_pair's_order": {"agree": 3, "disagree": 0}}, "all methods": {"on_each_member's_sign": {"agree": 3, "disagree": 0}, "on_each_pair's_order": {"agree": 2, "disagree": 1}}, "HSE06-D3(BJ) against r²SCAN+rVV10": {"on_each_member's_sign": {"agree": 3, "disagree": 0}, "on_each_pair's_order": {"agree": 3, "disagree": 0}, "mean_difference": 0.05, "mean_absolute_difference_as_percent_of_the_mean_size": 3.8, "mean_absolute_difference_in_changes_between_members_as_percent_of_their_mean_size": 7.0}, "rev-vdW-DF2 against r²SCAN+rVV10": {"on_each_member's_sign": {"agree": 3, "disagree": 0}, "on_each_pair's_order": {"agree": 3, "disagree": 0}, "mean_difference": -0.0867, "mean_absolute_difference_as_percent_of_the_mean_size": 5.8, "mean_absolute_difference_in_changes_between_members_as_percent_of_their_mean_size": 9.9}, "CCSD(T) on a cluster against r²SCAN+rVV10": {"on_each_member's_sign": {"agree": 3, "disagree": 0}, "on_each_pair's_order": {"agree": 3, "disagree": 0}, "mean_difference": 0.03, "mean_absolute_difference_as_percent_of_the_mean_size": 2.0, "mean_absolute_difference_in_changes_between_members_as_percent_of_their_mean_size": 5.2}, "RPBE against r²SCAN+rVV10": {"on_each_member's_sign": {"agree": 3, "disagree": 0}, "on_each_pair's_order": {"agree": 2, "disagree": 1}, "mean_difference": 0.717, "mean_absolute_difference_as_percent_of_the_mean_size": 47.8, "mean_absolute_difference_in_changes_between_members_as_percent_of_their_mean_size": 17.4}, "ωB97M-V on a cluster against r²SCAN+rVV10": {"on_each_member's_sign": {"agree": 3, "disagree": 0}, "on_each_pair's_order": {"agree": 3, "disagree": 0}, "mean_difference": 0.0233, "mean_absolute_difference_as_percent_of_the_mean_size": 4.2, "mean_absolute_difference_in_changes_between_members_as_percent_of_their_mean_size": 9.9}}}, {"quantity": "the largest rise on the whole way from the reactants to the products, any desorption included, in eV", "methods_and_checks": ["Plane-wave PAW DFT on slabs in VASP 6.6.1, with no zero-point terms. A learned potential proposed the structures, r²SCAN+rVV10 converged them, and any other method is a single point on those. Where 17 saddles from the same search were set against experiments, mostly for small molecules on silicon and metals, r²SCAN+rVV10's energy from the gas was off by 0.38 eV on average (70% of their mean size), and too low in 16. Against seven measured activation energies of eliminations from silanes, halodisilanes and germanes in the gas, r²SCAN+rVV10 with zero-point terms was off by 0.18 eV on average (8%), and missed our mark on the changes between like reactions (0.28 eV off, or about 100% of their mean size). On those molecules ωB97M-V (7%) and CCSD(T) (5%) met our marks. The highest step of one atom's removal didn't predict the measured activation energies of eight whole etches of Si and SiO₂, and missed our mark. Three of those, all by halogens or their atoms, had a stage for which no path to a stable product was found, and the other five were off by 0.8 eV on average (about 80%). These checks, and any counts of repeated searches, are from calculations in our DFT code, another code. The quickest 26 of 28 steps that were searched afresh in both codes had the same sort of outcome, though in one a search found only a part of the path. Their r²SCAN+rVV10 barriers and other energies differed by a mean 0.018 eV (under 2%), and by at most 0.05 eV but for two reaction energies (0.13 and 0.28 eV), whose searches probably found different products. The other 2 weren't compared. RPBE has no dispersion term, so can put a state that dispersion binds, as it does a large adsorbed molecule, far too high. The methods' agreement is therefore also counted without it. A value “on a cluster” is a hybrid's on the slab, corrected to the named method on a cluster that is cut from it, and so isn't independent of that hybrid's."], "members": [{"member": "Ge(100)-(2×1), with one Br on each dimer atom; site 1; (*Ge)₂(*GeBr)GeBr; bond to Br", "note": "Its own record lists a doubt. Its saddle is very loose, or another motion's.", "r²SCAN+rVV10": 1.0, "CCSD(T) on a cluster": 1.09, "HSE06-D3(BJ)": 1.11, "rev-vdW-DF2": 0.98, "RPBE": 1.61, "ωB97M-V on a cluster": 1.11}, {"member": "Si(100)-(2×1), with one Br on each dimer atom; site 1; (*Si)₂(*SiBr)SiBr; bond to Br", "r²SCAN+rVV10": 0.89, "CCSD(T) on a cluster": 0.89, "HSE06-D3(BJ)": 0.94, "rev-vdW-DF2": 0.84, "RPBE": 1.8, "ωB97M-V on a cluster": 0.91}, {"member": "Si(111), with one Br on each top Si atom; site 1; (*Si)₃SiBr; bond to Br", "r²SCAN+rVV10": 2.61, "CCSD(T) on a cluster": 2.61, "HSE06-D3(BJ)": 2.6, "rev-vdW-DF2": 2.42, "RPBE": 3.47, "ωB97M-V on a cluster": 2.55}], "agreement": {"margin": 0.03, "all methods but CCSD(T) on a cluster and RPBE and ωB97M-V on a cluster": {"on_each_member's_sign": {"agree": 3, "disagree": 0}, "on_each_pair's_order": {"agree": 3, "disagree": 0}}, "all methods": {"on_each_member's_sign": {"agree": 3, "disagree": 0}, "on_each_pair's_order": {"agree": 2, "disagree": 1}}, "HSE06-D3(BJ) against r²SCAN+rVV10": {"on_each_member's_sign": {"agree": 3, "disagree": 0}, "on_each_pair's_order": {"agree": 3, "disagree": 0}, "mean_difference": 0.05, "mean_absolute_difference_as_percent_of_the_mean_size": 3.8, "mean_absolute_difference_in_changes_between_members_as_percent_of_their_mean_size": 7.0}, "rev-vdW-DF2 against r²SCAN+rVV10": {"on_each_member's_sign": {"agree": 3, "disagree": 0}, "on_each_pair's_order": {"agree": 3, "disagree": 0}, "mean_difference": -0.0867, "mean_absolute_difference_as_percent_of_the_mean_size": 5.8, "mean_absolute_difference_in_changes_between_members_as_percent_of_their_mean_size": 9.9}, "CCSD(T) on a cluster against r²SCAN+rVV10": {"on_each_member's_sign": {"agree": 3, "disagree": 0}, "on_each_pair's_order": {"agree": 3, "disagree": 0}, "mean_difference": 0.03, "mean_absolute_difference_as_percent_of_the_mean_size": 2.0, "mean_absolute_difference_in_changes_between_members_as_percent_of_their_mean_size": 5.2}, "RPBE against r²SCAN+rVV10": {"on_each_member's_sign": {"agree": 3, "disagree": 0}, "on_each_pair's_order": {"agree": 2, "disagree": 1}, "mean_difference": 0.793, "mean_absolute_difference_as_percent_of_the_mean_size": 52.9, "mean_absolute_difference_in_changes_between_members_as_percent_of_their_mean_size": 17.4}, "ωB97M-V on a cluster against r²SCAN+rVV10": {"on_each_member's_sign": {"agree": 3, "disagree": 0}, "on_each_pair's_order": {"agree": 3, "disagree": 0}, "mean_difference": 0.0233, "mean_absolute_difference_as_percent_of_the_mean_size": 4.2, "mean_absolute_difference_in_changes_between_members_as_percent_of_their_mean_size": 9.9}}}, {"quantity": "the saddle's energy from the gas, in eV", "methods_and_checks": ["Plane-wave PAW DFT on slabs in VASP 6.6.1, with no zero-point terms. A learned potential proposed the structures, r²SCAN+rVV10 converged them, and any other method is a single point on those. Where 17 saddles from the same search were set against experiments, mostly for small molecules on silicon and metals, r²SCAN+rVV10's energy from the gas was off by 0.38 eV on average (70% of their mean size), and too low in 16. Against seven measured activation energies of eliminations from silanes, halodisilanes and germanes in the gas, r²SCAN+rVV10 with zero-point terms was off by 0.18 eV on average (8%), and missed our mark on the changes between like reactions (0.28 eV off, or about 100% of their mean size). On those molecules ωB97M-V (7%) and CCSD(T) (5%) met our marks. The highest step of one atom's removal didn't predict the measured activation energies of eight whole etches of Si and SiO₂, and missed our mark. Three of those, all by halogens or their atoms, had a stage for which no path to a stable product was found, and the other five were off by 0.8 eV on average (about 80%). These checks, and any counts of repeated searches, are from calculations in our DFT code, another code. The quickest 26 of 28 steps that were searched afresh in both codes had the same sort of outcome, though in one a search found only a part of the path. Their r²SCAN+rVV10 barriers and other energies differed by a mean 0.018 eV (under 2%), and by at most 0.05 eV but for two reaction energies (0.13 and 0.28 eV), whose searches probably found different products. The other 2 weren't compared. RPBE has no dispersion term, so can put a state that dispersion binds, as it does a large adsorbed molecule, far too high. The methods' agreement is therefore also counted without it. A value “on a cluster” is a hybrid's on the slab, corrected to the named method on a cluster that is cut from it, and so isn't independent of that hybrid's."], "members": [{"member": "Ge(100)-(2×1), with one Br on each dimer atom; site 1; (*Ge)₂(*GeBr)GeBr; bond to Br", "note": "Its own record lists a doubt. Its saddle is very loose, or another motion's.", "r²SCAN+rVV10": 0.76, "CCSD(T) on a cluster": 0.88, "HSE06-D3(BJ)": 0.89, "rev-vdW-DF2": 0.78, "RPBE": 1.61, "ωB97M-V on a cluster": 0.9}, {"member": "Si(100)-(2×1), with one Br on each dimer atom; site 1; (*Si)₂(*SiBr)SiBr; bond to Br", "r²SCAN+rVV10": 0.65, "CCSD(T) on a cluster": 0.68, "HSE06-D3(BJ)": 0.72, "rev-vdW-DF2": 0.63, "RPBE": 1.8, "ωB97M-V on a cluster": 0.7}, {"member": "Si(111), with one Br on each top Si atom; site 1; (*Si)₃SiBr; bond to Br", "r²SCAN+rVV10": 2.36, "CCSD(T) on a cluster": 2.39, "HSE06-D3(BJ)": 2.37, "rev-vdW-DF2": 2.2, "RPBE": 3.47, "ωB97M-V on a cluster": 2.33}], "agreement": {"margin": 0.03, "all methods but CCSD(T) on a cluster and RPBE and ωB97M-V on a cluster": {"on_each_member's_sign": {"agree": 3, "disagree": 0}, "on_each_pair's_order": {"agree": 3, "disagree": 0}}, "all methods": {"on_each_member's_sign": {"agree": 3, "disagree": 0}, "on_each_pair's_order": {"agree": 2, "disagree": 1}}, "HSE06-D3(BJ) against r²SCAN+rVV10": {"on_each_member's_sign": {"agree": 3, "disagree": 0}, "on_each_pair's_order": {"agree": 3, "disagree": 0}, "mean_difference": 0.07, "mean_absolute_difference_as_percent_of_the_mean_size": 5.6, "mean_absolute_difference_in_changes_between_members_as_percent_of_their_mean_size": 7.0}, "rev-vdW-DF2 against r²SCAN+rVV10": {"on_each_member's_sign": {"agree": 3, "disagree": 0}, "on_each_pair's_order": {"agree": 3, "disagree": 0}, "mean_difference": -0.0533, "mean_absolute_difference_as_percent_of_the_mean_size": 5.3, "mean_absolute_difference_in_changes_between_members_as_percent_of_their_mean_size": 10.5}, "CCSD(T) on a cluster against r²SCAN+rVV10": {"on_each_member's_sign": {"agree": 3, "disagree": 0}, "on_each_pair's_order": {"agree": 3, "disagree": 0}, "mean_difference": 0.06, "mean_absolute_difference_as_percent_of_the_mean_size": 4.8, "mean_absolute_difference_in_changes_between_members_as_percent_of_their_mean_size": 5.3}, "RPBE against r²SCAN+rVV10": {"on_each_member's_sign": {"agree": 3, "disagree": 0}, "on_each_pair's_order": {"agree": 2, "disagree": 1}, "mean_difference": 1.04, "mean_absolute_difference_as_percent_of_the_mean_size": 82.5, "mean_absolute_difference_in_changes_between_members_as_percent_of_their_mean_size": 17.5}, "ωB97M-V on a cluster against r²SCAN+rVV10": {"on_each_member's_sign": {"agree": 3, "disagree": 0}, "on_each_pair's_order": {"agree": 3, "disagree": 0}, "mean_difference": 0.0533, "mean_absolute_difference_as_percent_of_the_mean_size": 5.8, "mean_absolute_difference_in_changes_between_members_as_percent_of_their_mean_size": 9.9}}}, {"quantity": "the adsorption energy, in eV", "methods_and_checks": ["Plane-wave PAW DFT on slabs in VASP 6.6.1, with no zero-point terms. A learned potential proposed the structures, r²SCAN+rVV10 converged them, and any other method is a single point on those. Where 17 saddles from the same search were set against experiments, mostly for small molecules on silicon and metals, r²SCAN+rVV10's energy from the gas was off by 0.38 eV on average (70% of their mean size), and too low in 16. Against seven measured activation energies of eliminations from silanes, halodisilanes and germanes in the gas, r²SCAN+rVV10 with zero-point terms was off by 0.18 eV on average (8%), and missed our mark on the changes between like reactions (0.28 eV off, or about 100% of their mean size). On those molecules ωB97M-V (7%) and CCSD(T) (5%) met our marks. The highest step of one atom's removal didn't predict the measured activation energies of eight whole etches of Si and SiO₂, and missed our mark. Three of those, all by halogens or their atoms, had a stage for which no path to a stable product was found, and the other five were off by 0.8 eV on average (about 80%). These checks, and any counts of repeated searches, are from calculations in our DFT code, another code. The quickest 26 of 28 steps that were searched afresh in both codes had the same sort of outcome, though in one a search found only a part of the path. Their r²SCAN+rVV10 barriers and other energies differed by a mean 0.018 eV (under 2%), and by at most 0.05 eV but for two reaction energies (0.13 and 0.28 eV), whose searches probably found different products. The other 2 weren't compared. RPBE has no dispersion term, so can put a state that dispersion binds, as it does a large adsorbed molecule, far too high. The methods' agreement is therefore also counted without it. A value “on a cluster” is a hybrid's on the slab, corrected to the named method on a cluster that is cut from it, and so isn't independent of that hybrid's."], "members": [{"member": "Ge(100)-(2×1), with one Br on each dimer atom; site 1; (*Ge)₂(*GeBr)GeBr; bond to Br", "note": "Its own record lists a doubt.", "r²SCAN+rVV10": -0.23, "CCSD(T) on a cluster": -0.21, "HSE06-D3(BJ)": -0.22, "rev-vdW-DF2": -0.2, "RPBE": 0.07, "ωB97M-V on a cluster": -0.21}, {"member": "Si(100)-(2×1), with one Br on each dimer atom; site 1; (*Si)₂(*SiBr)SiBr; bond to Br", "r²SCAN+rVV10": -0.24, "CCSD(T) on a cluster": -0.21, "HSE06-D3(BJ)": -0.22, "rev-vdW-DF2": -0.21, "RPBE": 0.07, "ωB97M-V on a cluster": -0.21}, {"member": "Si(111), with one Br on each top Si atom; site 1; (*Si)₃SiBr; bond to Br", "r²SCAN+rVV10": -0.25, "CCSD(T) on a cluster": -0.22, "HSE06-D3(BJ)": -0.23, "rev-vdW-DF2": -0.22, "RPBE": 0.09, "ωB97M-V on a cluster": -0.22}], "agreement": {"margin": 0.03, "all methods but CCSD(T) on a cluster and RPBE and ωB97M-V on a cluster": {"on_each_member's_sign": {"agree": 3, "disagree": 0}, "on_each_pair's_order": {"agree": 0, "disagree": 0, "too_close_to_tell": 3}}, "all methods": {"on_each_member's_sign": {"agree": 0, "disagree": 3}, "on_each_pair's_order": {"agree": 0, "disagree": 0, "too_close_to_tell": 3}}, "HSE06-D3(BJ) against r²SCAN+rVV10": {"on_each_member's_sign": {"agree": 3, "disagree": 0}, "on_each_pair's_order": {"agree": 0, "disagree": 0, "too_close_to_tell": 3}, "mean_difference": 0.0167, "mean_absolute_difference_as_percent_of_the_mean_size": 6.9, "mean_absolute_difference_in_changes_between_members_as_percent_of_their_mean_size": null}, "rev-vdW-DF2 against r²SCAN+rVV10": {"on_each_member's_sign": {"agree": 3, "disagree": 0}, "on_each_pair's_order": {"agree": 0, "disagree": 0, "too_close_to_tell": 3}, "mean_difference": 0.03, "mean_absolute_difference_as_percent_of_the_mean_size": 12.5, "mean_absolute_difference_in_changes_between_members_as_percent_of_their_mean_size": null}, "CCSD(T) on a cluster against r²SCAN+rVV10": {"on_each_member's_sign": {"agree": 3, "disagree": 0}, "on_each_pair's_order": {"agree": 0, "disagree": 0, "too_close_to_tell": 3}, "mean_difference": 0.0267, "mean_absolute_difference_as_percent_of_the_mean_size": 11.1, "mean_absolute_difference_in_changes_between_members_as_percent_of_their_mean_size": null}, "RPBE against r²SCAN+rVV10": {"on_each_member's_sign": {"agree": 0, "disagree": 3}, "on_each_pair's_order": {"agree": 0, "disagree": 0, "too_close_to_tell": 3}, "mean_difference": 0.317, "mean_absolute_difference_as_percent_of_the_mean_size": 131.9, "mean_absolute_difference_in_changes_between_members_as_percent_of_their_mean_size": null}, "ωB97M-V on a cluster against r²SCAN+rVV10": {"on_each_member's_sign": {"agree": 3, "disagree": 0}, "on_each_pair's_order": {"agree": 0, "disagree": 0, "too_close_to_tell": 3}, "mean_difference": 0.0267, "mean_absolute_difference_as_percent_of_the_mean_size": 11.1, "mean_absolute_difference_in_changes_between_members_as_percent_of_their_mean_size": null}}}, {"quantity": "the reaction energy, in eV", "methods_and_checks": ["Plane-wave PAW DFT on slabs in VASP 6.6.1, with no zero-point terms. A learned potential proposed the structures, r²SCAN+rVV10 converged them, and any other method is a single point on those. Where 17 saddles from the same search were set against experiments, mostly for small molecules on silicon and metals, r²SCAN+rVV10's energy from the gas was off by 0.38 eV on average (70% of their mean size), and too low in 16. Against seven measured activation energies of eliminations from silanes, halodisilanes and germanes in the gas, r²SCAN+rVV10 with zero-point terms was off by 0.18 eV on average (8%), and missed our mark on the changes between like reactions (0.28 eV off, or about 100% of their mean size). On those molecules ωB97M-V (7%) and CCSD(T) (5%) met our marks. The highest step of one atom's removal didn't predict the measured activation energies of eight whole etches of Si and SiO₂, and missed our mark. Three of those, all by halogens or their atoms, had a stage for which no path to a stable product was found, and the other five were off by 0.8 eV on average (about 80%). These checks, and any counts of repeated searches, are from calculations in our DFT code, another code. The quickest 26 of 28 steps that were searched afresh in both codes had the same sort of outcome, though in one a search found only a part of the path. Their r²SCAN+rVV10 barriers and other energies differed by a mean 0.018 eV (under 2%), and by at most 0.05 eV but for two reaction energies (0.13 and 0.28 eV), whose searches probably found different products. The other 2 weren't compared. RPBE has no dispersion term, so can put a state that dispersion binds, as it does a large adsorbed molecule, far too high. The methods' agreement is therefore also counted without it. A value “on a cluster” is a hybrid's on the slab, corrected to the named method on a cluster that is cut from it, and so isn't independent of that hybrid's."], "members": [{"member": "Ge(100)-(2×1), with one Br on each dimer atom; site 1; (*Ge)₂(*GeBr)GeBr; bond to Br", "note": "Its own record lists a doubt.", "r²SCAN+rVV10": 0.65, "CCSD(T) on a cluster": 0.67, "HSE06-D3(BJ)": 0.8, "rev-vdW-DF2": 0.64, "RPBE": 0.72, "ωB97M-V on a cluster": 0.71}, {"member": "Si(100)-(2×1), with one Br on each dimer atom; site 1; (*Si)₂(*SiBr)SiBr; bond to Br", "r²SCAN+rVV10": 0.08, "CCSD(T) on a cluster": 0.13, "HSE06-D3(BJ)": 0.25, "rev-vdW-DF2": 0.11, "RPBE": 0.18, "ωB97M-V on a cluster": 0.15}, {"member": "Si(111), with one Br on each top Si atom; site 1; (*Si)₃SiBr; bond to Br", "r²SCAN+rVV10": 0.07, "CCSD(T) on a cluster": 0.13, "HSE06-D3(BJ)": 0.24, "rev-vdW-DF2": 0.09, "RPBE": 0.17, "ωB97M-V on a cluster": 0.15}], "agreement": {"margin": 0.03, "all methods but CCSD(T) on a cluster and RPBE and ωB97M-V on a cluster": {"on_each_member's_sign": {"agree": 3, "disagree": 0}, "on_each_pair's_order": {"agree": 2, "disagree": 0, "too_close_to_tell": 1}}, "all methods": {"on_each_member's_sign": {"agree": 3, "disagree": 0}, "on_each_pair's_order": {"agree": 2, "disagree": 0, "too_close_to_tell": 1}}, "HSE06-D3(BJ) against r²SCAN+rVV10": {"on_each_member's_sign": {"agree": 3, "disagree": 0}, "on_each_pair's_order": {"agree": 2, "disagree": 0, "too_close_to_tell": 1}, "mean_difference": 0.163, "mean_absolute_difference_as_percent_of_the_mean_size": 61.2, "mean_absolute_difference_in_changes_between_members_as_percent_of_their_mean_size": 3.4}, "rev-vdW-DF2 against r²SCAN+rVV10": {"on_each_member's_sign": {"agree": 3, "disagree": 0}, "on_each_pair's_order": {"agree": 2, "disagree": 0, "too_close_to_tell": 1}, "mean_difference": 0.0133, "mean_absolute_difference_as_percent_of_the_mean_size": 7.5, "mean_absolute_difference_in_changes_between_members_as_percent_of_their_mean_size": 6.9}, "CCSD(T) on a cluster against r²SCAN+rVV10": {"on_each_member's_sign": {"agree": 3, "disagree": 0}, "on_each_pair's_order": {"agree": 2, "disagree": 0, "too_close_to_tell": 1}, "mean_difference": 0.0433, "mean_absolute_difference_as_percent_of_the_mean_size": 16.3, "mean_absolute_difference_in_changes_between_members_as_percent_of_their_mean_size": 6.9}, "RPBE against r²SCAN+rVV10": {"on_each_member's_sign": {"agree": 3, "disagree": 0}, "on_each_pair's_order": {"agree": 2, "disagree": 0, "too_close_to_tell": 1}, "mean_difference": 0.09, "mean_absolute_difference_as_percent_of_the_mean_size": 33.7, "mean_absolute_difference_in_changes_between_members_as_percent_of_their_mean_size": 5.2}, "ωB97M-V on a cluster against r²SCAN+rVV10": {"on_each_member's_sign": {"agree": 3, "disagree": 0}, "on_each_pair's_order": {"agree": 2, "disagree": 0, "too_close_to_tell": 1}, "mean_difference": 0.07, "mean_absolute_difference_as_percent_of_the_mean_size": 26.2, "mean_absolute_difference_in_changes_between_members_as_percent_of_their_mean_size": 3.4}}}]}